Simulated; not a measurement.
{"formula": "C14H13N3O6", "space_group": "P2_1", "property": "relaxed structure and formation energy", "method": {"name": "r²SCAN+rVV10", "program": "dft", "known_error": "On molecular and organic crystals with hydrogen in our tests, none with a Hubbard U, it put 14 formation energies 0.1 eV per atom below their measured enthalpies, and made volumes 5% too small, on average. Its competing phases and elements may have used any of our builds. Put on one zero, their energies agreed within 0.13 meV per atom in nine of ten, but about one magnetic run in fifty ended in another state."}, "notes": ["The hull is built from a list of measured and predicted phases of these elements, in the same method. Most of those were relaxed by a learned potential and then loosely by DFT, which in a few left the potential's cell as it was.", "The formation energy leaves out zero-point energy, which matters with so much hydrogen, and in our tests those of compounds rich in N–H bonds lay 0.06 to 0.19 eV per atom below their measured enthalpies.", "The cohesive energy is relative to free atoms, and not to free molecules.", "An organic compound can lie far above the hull and still keep, since its bonds change only over high barriers.", "The groups are judged by their atoms' distances, and leave out bonds to metals.", "A label such as C1 counts that element's sites, in the structure's order.", "The formation energy is relative to graphite, H₂ molecules, O₂ molecules and N₂ molecules.", "Our list of phases has no other structure of this formula, so none was compared.", "In a crystal of molecules, the gap in r²SCAN+rVV10 was typically 35 to 45% narrower than by G₀W₀ in our tests."], "caution": "Some of these results are doubtful; see the notes after them.", "structure": {"cell": {"a": 10.051, "b": 6.241, "c": 11.417, "beta": 104.91}, "sites": [["C", "2a", 0.1024, -0.0362, 0.4891], ["C", "2a", 0.1372, 0.1319, 0.4227], ["C", "2a", 0.1554, 0.2266, 0.9615], ["C", "2a", 0.1608, 0.9512, 0.6135], ["C", "2a", 0.2062, 0.4248, 0.9399], ["C", "2a", 0.2119, 0.1077, 0.0648], ["C", "2a", 0.2259, 0.2936, 0.4802], ["C", "2a", 0.2498, 0.4843, 0.4082], ["C", "2a", 0.2523, 0.1091, 0.6712], ["C", "2a", 0.283, 0.2812, 0.6053], ["C", "2a", 0.3191, 0.5, 0.0268], ["C", "2a", 0.324, 0.1898, 0.1512], ["C", "2a", 0.3784, 0.3878, 0.132], ["C", "2a", 0.3884, 0.0608, 0.2635], ["H", "2a", 0.03, 0.8429, 0.4435], ["H", "2a", 0.0936, 0.1391, 0.3253], ["H", "2a", 0.1355, 0.8188, 0.6654], ["H", "2a", 0.1622, 0.5138, 0.858], ["H", "2a", 0.1701, 0.9533, 0.0795], ["H", "2a", 0.2039, 0.4598, 0.3118], ["H", "2a", 0.2018, 0.627, 0.4344], ["H", "2a", 0.2991, 0.0994, 0.7678], ["H", "2a", 0.3512, 0.4069, 0.6516], ["H", "2a", 0.4015, 0.6753, 0.3729], ["H", "2a", 0.4452, 0.4106, 0.392], ["H", "2a", 0.4482, 0.567, 0.5149], ["H", "2a", 0.4684, 0.4512, 0.196], ["O", "2a", 0.008, 0.9505, 0.8792], ["O", "2a", 0.0212, 0.7581, 0.212], ["O", "2a", 0.3293, 0.7966, 0.909], ["O", "2a", 0.3488, 0.8728, 0.2675], ["O", "2a", 0.4791, 0.1574, 0.344], ["O", "2a", 0.4858, 0.7618, 0.0781], ["N", "2a", 0.0388, 0.139, 0.8697], ["N", "2a", 0.3828, 0.7007, 1.0032], ["N", "2a", 0.3978, 0.5375, 0.4241]], "relaxed_in": "r²SCAN+rVV10", "before_relaxation": {"source": "a measured one from the Crystallography Open Database", "space_group": "P2_1", "cell": {"a": 10.898, "b": 6.266, "c": 11.602, "beta": 106.85}, "sites": [["C", "2a", 0.1057, 0, 0.4875], ["C", "2a", 0.1377, 0.1702, 0.4266], ["C", "2a", 0.1592, 0.2154, 0.9656], ["C", "2a", 0.1656, 0.9748, 0.6082], ["C", "2a", 0.2088, 0.4047, 0.9395], ["C", "2a", 0.2144, 0.0985, 0.0682], ["C", "2a", 0.2272, 0.3199, 0.4861], ["C", "2a", 0.2534, 0.5102, 0.4186], ["C", "2a", 0.257, 0.1186, 0.6694], ["C", "2a", 0.2863, 0.2929, 0.6092], ["C", "2a", 0.3185, 0.4763, 0.0223], ["C", "2a", 0.3237, 0.1783, 0.1506], ["C", "2a", 0.3764, 0.3685, 0.1278], ["C", "2a", 0.3857, 0.0523, 0.2646], ["H", "2a", 0.0423, 0.9007, 0.4461], ["H", "2a", 0.0978, 0.1849, 0.3425], ["H", "2a", 0.1439, 0.857, 0.65], ["H", "2a", 0.1694, 0.4821, 0.8679], ["H", "2a", 0.1785, 0.9663, 0.0821], ["H", "2a", 0.2057, 0.4952, 0.3363], ["H", "2a", 0.2257, 0.6343, 0.4508], ["H", "2a", 0.2997, 0.098, 0.7526], ["H", "2a", 0.347, 0.3951, 0.6519], ["H", "2a", 0.4002, 0.6592, 0.3806], ["H", "2a", 0.4196, 0.4141, 0.3934], ["H", "2a", 0.4393, 0.5548, 0.5073], ["H", "2a", 0.4513, 0.4241, 0.1838], ["O", "2a", 0.0103, 0.9504, 0.8917], ["O", "2a", 0.0143, 0.7516, 0.2031], ["O", "2a", 0.3274, 0.7659, 0.902], ["O", "2a", 0.3556, 0.8638, 0.2657], ["O", "2a", 0.4645, 0.153, 0.3473], ["O", "2a", 0.4777, 0.7342, 0.0677], ["N", "2a", 0.042, 0.1345, 0.8779], ["N", "2a", 0.3798, 0.674, 0.9959], ["N", "2a", 0.3904, 0.537, 0.4256]]}}, "values": {"formation_energy_eV_per_atom": -0.205, "energy_above_hull_meV_per_atom": 377, "cohesive_energy_eV_per_atom": 4.92, "band_gap_eV": 2.2, "gap_is_direct": true, "least_direct_gap_eV": 2.2, "density_g_per_cm3": 1.53, "volume_Å3_per_atom": 9.61, "magnetic_order": "none", "covalent_groups_of_non_metals_per_formula_unit": {"C7H10N": 1, "C7H3N2O6": 1}, "dimensions_of_bonding": 0, "is_polar": true, "nearest_neighbours_Å": {"H–N": 1.04, "C–H": 1.08, "O–N": 1.22, "C–O": 1.24, "C–C": 1.38}, "neighbours": {"C1, C2, C4, C5, C6, C9, C10 and C13": "1 H at 1.08 to 1.09 Å and 2 C at 1.38 to 1.40 Å (C–C–C 117 to 121°)", "C3 and C11": "2 C at 1.38 to 1.39 Å and 1 N at 1.46 Å", "C7 and C12": "3 C at 1.39 to 1.51 Å", "C8": "2 H at 1.09 Å (107° apart), 1 N at 1.49 Å and 1 C at 1.50 Å (N–C–C 114°)", "C14": "2 O at 1.24 and 1.27 Å (127° apart) and 1 C at 1.51 Å", "H1, H2, H3, H4, H5, H6, H7, H8, H9 and H13": "1 C at 1.08 to 1.09 Å", "H10, H11 and H12": "1 N at 1.04 to 1.05 Å, facing 1 O at 1.69 to 1.73 Å (N–H···O 160 to 170°)", "O1, O2, O3 and O6": "1 N at 1.22 to 1.23 Å", "O4 and O5": "1 C at 1.24 to 1.27 Å", "N1 and N2": "2 O at 1.22 to 1.23 Å (124° apart) and 1 C at 1.46 Å", "N3": "3 H (1 at 1.04 and 2 at 1.05 Å) and 1 C at 1.49 Å"}, "lowest_mixture_of_other_formulas": [{"formula": "(NH4)4(CO3)(HCO3)2·H2O", "space_group": "Fmm2", "share_of_atoms": 0.514, "formation_energy_eV_per_atom": -0.915, "structure_is_from": "the Materials Project"}, {"formula": "C", "share_of_atoms": 0.333}, {"formula": "NH4CH2O2N", "space_group": "Ibam", "share_of_atoms": 0.153, "formation_energy_eV_per_atom": -0.731, "structure_is_from": "the Materials Project"}], "energy_above_that_mixture_meV_per_atom": 377}, "measured": ["Measured at 298 K: a = 10.898 Å, b = 6.266 Å, c = 11.602 Å and β = 106.85° (Ohba et al., Acta Crystallographica E, 2004; COD 2204259). The relaxed volume is 8.7% smaller. In the measured cell, the relaxed fractional coordinates put every atom but H within 0.26 Å of its measured place, and every H within 0.40 Å. A measured place of H is often rough, above all where it was found with X-rays, which hardly see H and put it too near the atom that it is bonded to."], "notes_on_the_results": {"notes": ["DFT reaches this structure both by itself and after a learned potential has taken the relaxation's first steps. No distortion of lower symmetry was looked for, except any that an order of spins or orbitals brings, so the crystal may be unstable against one.", "Its volume ends 9% smaller and its cell's a ends 8% shorter than in the measured structure from which it began. The calculation leaves out thermal and zero-point expansion.", "The strongest bonds, judged by their lengths, form separate C₇H₁₀N and C₇H₃O₆N₂ groups, and the shortest contact between those is H–O at 1.69 Å. Between atoms other than H it is O–N at 2.71 Å.", "No moments survive from a start with parallel spins.", "The band gap is direct, at the zone-boundary point k = (0.5, 0, 0). Here k is in the reciprocal axes of the conventional cell."]}, "run_times": {"relaxation_and_ground_state": ["The learned potential PET-MAD, first guess at the structure, which DFT may not use (72 atoms): 26 s on 4 vCPUs (Intel Xeon).", "r²SCAN+rVV10 single point, 2 runs (72 atoms, spin-polarised): 22 s (12 k-points) and 36 s (18 k-points) on 16 vCPUs.", "r²SCAN+rVV10 relaxation, 5 runs (72 atoms): from 12 s (12 k-points, 2 steps) to 54 s (12 k-points, 13 steps) on 16 vCPUs, summing to 2.4 min.", "r²SCAN+rVV10 single point with band energies, 2 runs (72 atoms, 18 k-points): 24 s (bands at 24 k-points) and 32 s (bands at 47 k-points) on 16 vCPUs (AMD EPYC).", "Together these used 70 vCPU-minutes."]}}